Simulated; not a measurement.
{"series": "Fluorite oxides with 1 La on cation sites and 1 F on anion sites, in a cell of 32 formula units, stress-free", "what_changes": "the host", "about": "These values are gathered from the members' own records, and the series may have further members that aren't given here. A pair of members is compared in the methods that have both. The methods disagree on it if two put it in opposite orders, each by more than any stated margin, and it's otherwise too close to tell if one is within that margin. Signs are counted likewise. A percentage is null where the mean size is within the margin. Agreement between methods doesn't show that they're right.", "quantities": [{"quantity": "the monoclinic (P2₁/c) phase's energy over the polar phase's, in meV per formula unit", "methods_and_checks": ["DFT, from structures that the learned potential PET-MAD proposed. Each semilocal functional has its own relaxations, and any other method is a single point on those of r²SCAN+rVV10. The nearest checks against measurements follow, for r²SCAN+rVV10. The tetragonal phase's energy over the monoclinic's at 0 K, against the heats of that change in hot HfO2 and ZrO2: 28% too high on 2 values (mark 30%); the change is 98% off. This missed our marks. Whether the dopants with which one lab found a high remanent polarisation (Y, La, Sr, Ba, Nd, Sm and Er) favour polar over monoclinic HfO2, at 6.25%, more than those with a low one (Al, Ga, In, Mg, Co and Ni): 42 of 42 pairs go the right way. This met our marks. The order within either group wasn't tested. Which way HfO2's phases move with more Y, Sr, Ba, Mg or Ce, against experiment: 5 of 6 go the right way. This met our marks. The wrong one is Mg's."], "members": [{"member": "Hf0.5Zr0.5O2", "r²SCAN+rVV10": -31.0, "r²SCAN": -47.4, "PBEsol": -48.5, "LDA": -35.8, "HSE06": -57.3}, {"member": "HfO2", "r²SCAN+rVV10": -35.6, "r²SCAN": -52.8, "PBEsol": -52.1, "LDA": -40.5, "HSE06": -60.6}, {"member": "ZrO2", "r²SCAN+rVV10": -26.2, "r²SCAN": -42.5, "PBEsol": -44.9, "LDA": -30.8, "HSE06": -55.1}], "agreement": {"margin": 2.0, "all methods": {"on_each_member's_sign": {"agree": 3, "disagree": 0}, "on_each_pair's_order": {"agree": 3, "disagree": 0}}, "r²SCAN against r²SCAN+rVV10": {"on_each_member's_sign": {"agree": 3, "disagree": 0}, "on_each_pair's_order": {"agree": 3, "disagree": 0}, "mean_difference": -16.6, "mean_absolute_difference_as_percent_of_the_mean_size": 53.8, "mean_absolute_difference_in_changes_between_members_as_percent_of_their_mean_size": 9.6}, "PBEsol against r²SCAN+rVV10": {"on_each_member's_sign": {"agree": 3, "disagree": 0}, "on_each_pair's_order": {"agree": 3, "disagree": 0}, "mean_difference": -17.6, "mean_absolute_difference_as_percent_of_the_mean_size": 56.8, "mean_absolute_difference_in_changes_between_members_as_percent_of_their_mean_size": 23.4}, "LDA against r²SCAN+rVV10": {"on_each_member's_sign": {"agree": 3, "disagree": 0}, "on_each_pair's_order": {"agree": 3, "disagree": 0}, "mean_difference": -4.77, "mean_absolute_difference_as_percent_of_the_mean_size": 15.4, "mean_absolute_difference_in_changes_between_members_as_percent_of_their_mean_size": 3.2}, "HSE06 against r²SCAN+rVV10": {"on_each_member's_sign": {"agree": 3, "disagree": 0}, "on_each_pair's_order": {"agree": 3, "disagree": 0}, "mean_difference": -26.7, "mean_absolute_difference_as_percent_of_the_mean_size": 86.4, "mean_absolute_difference_in_changes_between_members_as_percent_of_their_mean_size": 41.5}}}, {"quantity": "the tetragonal (P4₂/nmc) phase's energy over the polar phase's, in meV per formula unit", "methods_and_checks": ["DFT, from structures that the learned potential PET-MAD proposed. Each semilocal functional has its own relaxations, and any other method is a single point on those of r²SCAN+rVV10. The nearest checks against measurements follow, for r²SCAN+rVV10. The tetragonal phase's energy over the monoclinic's at 0 K, against the heats of that change in hot HfO2 and ZrO2: 28% too high on 2 values (mark 30%); the change is 98% off. This missed our marks. Whether the dopants with which one lab found a high remanent polarisation (Y, La, Sr, Ba, Nd, Sm and Er) favour polar over monoclinic HfO2, at 6.25%, more than those with a low one (Al, Ga, In, Mg, Co and Ni): 42 of 42 pairs go the right way. This met our marks. The order within either group wasn't tested. Which way HfO2's phases move with more Y, Sr, Ba, Mg or Ce, against experiment: 5 of 6 go the right way. This met our marks. The wrong one is Mg's."], "members": [{"member": "Hf0.5Zr0.5O2", "r²SCAN+rVV10": 49.6, "r²SCAN": 51.4, "PBEsol": 45.8, "LDA": 35.0, "HSE06": 50.2}, {"member": "HfO2", "r²SCAN+rVV10": 71.9, "r²SCAN": 70.3, "PBEsol": 65.5, "LDA": 61.1, "HSE06": 67.6}, {"member": "ZrO2", "r²SCAN+rVV10": 26.8, "r²SCAN": 30.1, "PBEsol": 25.3, "LDA": 10.2, "HSE06": 31.6}], "agreement": {"margin": 2.0, "all methods": {"on_each_member's_sign": {"agree": 3, "disagree": 0}, "on_each_pair's_order": {"agree": 3, "disagree": 0}}, "r²SCAN against r²SCAN+rVV10": {"on_each_member's_sign": {"agree": 3, "disagree": 0}, "on_each_pair's_order": {"agree": 3, "disagree": 0}, "mean_difference": 1.17, "mean_absolute_difference_as_percent_of_the_mean_size": 4.5, "mean_absolute_difference_in_changes_between_members_as_percent_of_their_mean_size": 10.9}, "PBEsol against r²SCAN+rVV10": {"on_each_member's_sign": {"agree": 3, "disagree": 0}, "on_each_pair's_order": {"agree": 3, "disagree": 0}, "mean_difference": -3.9, "mean_absolute_difference_as_percent_of_the_mean_size": 7.9, "mean_absolute_difference_in_changes_between_members_as_percent_of_their_mean_size": 10.9}, "LDA against r²SCAN+rVV10": {"on_each_member's_sign": {"agree": 3, "disagree": 0}, "on_each_pair's_order": {"agree": 3, "disagree": 0}, "mean_difference": -14.0, "mean_absolute_difference_as_percent_of_the_mean_size": 28.3, "mean_absolute_difference_in_changes_between_members_as_percent_of_their_mean_size": 12.9}, "HSE06 against r²SCAN+rVV10": {"on_each_member's_sign": {"agree": 3, "disagree": 0}, "on_each_pair's_order": {"agree": 3, "disagree": 0}, "mean_difference": 0.367, "mean_absolute_difference_as_percent_of_the_mean_size": 6.5, "mean_absolute_difference_in_changes_between_members_as_percent_of_their_mean_size": 20.2}}}, {"quantity": "the polar phase's gap, in eV", "methods_and_checks": ["DFT, from structures that the learned potential PET-MAD proposed. Each semilocal functional has its own relaxations, and any other method is a single point on those of r²SCAN+rVV10. The gap counts a defect's level. The nearest checks against measurements follow. The HSE06 gap, against a film of Hf0.5Zr0.5O2: 6% too high on 1 value (mark 10%). This met our marks."], "members": [{"member": "Hf0.5Zr0.5O2", "r²SCAN+rVV10": 4.55, "r²SCAN": 4.55, "PBEsol": 4.0, "LDA": 4.02, "HSE06": 5.69}, {"member": "HfO2", "r²SCAN+rVV10": 4.86, "r²SCAN": 4.87, "PBEsol": 4.28, "LDA": 4.25, "HSE06": 6.02}, {"member": "ZrO2", "r²SCAN+rVV10": 4.4, "r²SCAN": 4.4, "PBEsol": 3.86, "LDA": 3.88, "HSE06": 5.51}], "agreement": {"margin": 0.03, "all methods": {"on_each_member's_sign": {"agree": 3, "disagree": 0}, "on_each_pair's_order": {"agree": 3, "disagree": 0}}, "r²SCAN against r²SCAN+rVV10": {"on_each_member's_sign": {"agree": 3, "disagree": 0}, "on_each_pair's_order": {"agree": 3, "disagree": 0}, "mean_difference": 0.00333, "mean_absolute_difference_as_percent_of_the_mean_size": 0.1, "mean_absolute_difference_in_changes_between_members_as_percent_of_their_mean_size": 2.2}, "PBEsol against r²SCAN+rVV10": {"on_each_member's_sign": {"agree": 3, "disagree": 0}, "on_each_pair's_order": {"agree": 3, "disagree": 0}, "mean_difference": -0.557, "mean_absolute_difference_as_percent_of_the_mean_size": 12.1, "mean_absolute_difference_in_changes_between_members_as_percent_of_their_mean_size": 8.7}, "LDA against r²SCAN+rVV10": {"on_each_member's_sign": {"agree": 3, "disagree": 0}, "on_each_pair's_order": {"agree": 3, "disagree": 0}, "mean_difference": -0.553, "mean_absolute_difference_as_percent_of_the_mean_size": 12.0, "mean_absolute_difference_in_changes_between_members_as_percent_of_their_mean_size": 19.6}, "HSE06 against r²SCAN+rVV10": {"on_each_member's_sign": {"agree": 3, "disagree": 0}, "on_each_pair's_order": {"agree": 3, "disagree": 0}, "mean_difference": 1.14, "mean_absolute_difference_as_percent_of_the_mean_size": 24.7, "mean_absolute_difference_in_changes_between_members_as_percent_of_their_mean_size": 10.9}}}, {"quantity": "the barrier to uniform reversal by the tetragonal structure, in meV per formula unit", "methods_and_checks": ["DFT, from structures that the learned potential PET-MAD proposed. Each semilocal functional has its own relaxations, and any other method is a single point on those of r²SCAN+rVV10. A barrier is its top over the starting state, so it leaves out the larger climb from any lower structure on the way. Barriers have no measured values. The nearest checks against measurements follow, for r²SCAN+rVV10. The steepest slope of a uniform reversal's energy against its polarisation, on the route where it's least, against the coercive fields along c of (111) HfO2 films with Ce, Y or Zr: 7.7 times as large on 5 values (mark 50%). This missed our marks. Films switch by nuclei and moving walls."], "members": [{"member": "Hf0.5Zr0.5O2", "r²SCAN+rVV10": 57.2, "r²SCAN": 57.7, "PBEsol": 53.6, "LDA": 52.0, "HSE06": 54.3}, {"member": "HfO2", "r²SCAN+rVV10": 85.9, "r²SCAN": 84.2, "PBEsol": 81.5, "LDA": 77.9, "HSE06": 78.7}, {"member": "ZrO2", "r²SCAN+rVV10": 39.3, "r²SCAN": 38.1, "PBEsol": 37.9, "LDA": 35.2, "HSE06": 38.0}], "agreement": {"margin": 2.0, "all methods": {"on_each_member's_sign": {"agree": 3, "disagree": 0}, "on_each_pair's_order": {"agree": 3, "disagree": 0}}, "r²SCAN against r²SCAN+rVV10": {"on_each_member's_sign": {"agree": 3, "disagree": 0}, "on_each_pair's_order": {"agree": 3, "disagree": 0}, "mean_difference": -0.8, "mean_absolute_difference_as_percent_of_the_mean_size": 1.9, "mean_absolute_difference_in_changes_between_members_as_percent_of_their_mean_size": 4.7}, "PBEsol against r²SCAN+rVV10": {"on_each_member's_sign": {"agree": 3, "disagree": 0}, "on_each_pair's_order": {"agree": 3, "disagree": 0}, "mean_difference": -3.13, "mean_absolute_difference_as_percent_of_the_mean_size": 5.2, "mean_absolute_difference_in_changes_between_members_as_percent_of_their_mean_size": 6.4}, "LDA against r²SCAN+rVV10": {"on_each_member's_sign": {"agree": 3, "disagree": 0}, "on_each_pair's_order": {"agree": 3, "disagree": 0}, "mean_difference": -5.77, "mean_absolute_difference_as_percent_of_the_mean_size": 9.5, "mean_absolute_difference_in_changes_between_members_as_percent_of_their_mean_size": 8.4}, "HSE06 against r²SCAN+rVV10": {"on_each_member's_sign": {"agree": 3, "disagree": 0}, "on_each_pair's_order": {"agree": 3, "disagree": 0}, "mean_difference": -3.8, "mean_absolute_difference_as_percent_of_the_mean_size": 6.3, "mean_absolute_difference_in_changes_between_members_as_percent_of_their_mean_size": 12.7}}}, {"quantity": "the barrier to uniform reversal across the cation planes, in meV per formula unit", "methods_and_checks": ["DFT, from structures that the learned potential PET-MAD proposed. Each semilocal functional has its own relaxations, and any other method is a single point on those of r²SCAN+rVV10. A barrier is its top over the starting state, so it leaves out the larger climb from any lower structure on the way. Barriers have no measured values. The nearest checks against measurements follow, for r²SCAN+rVV10. The steepest slope of a uniform reversal's energy against its polarisation, on the route where it's least, against the coercive fields along c of (111) HfO2 films with Ce, Y or Zr: 7.7 times as large on 5 values (mark 50%). This missed our marks. Films switch by nuclei and moving walls."], "members": [{"member": "Hf0.5Zr0.5O2", "r²SCAN+rVV10": 142.0, "r²SCAN": 154.3, "PBEsol": 146.1, "LDA": 143.1, "HSE06": 174.0}, {"member": "HfO2", "r²SCAN+rVV10": 159.0, "r²SCAN": 171.3, "PBEsol": 161.5, "LDA": 159.5, "HSE06": 188.5}, {"member": "ZrO2", "r²SCAN+rVV10": 126.0, "r²SCAN": 138.3, "PBEsol": 132.0, "LDA": 129.7, "HSE06": 158.9}], "agreement": {"margin": 2.0, "all methods": {"on_each_member's_sign": {"agree": 3, "disagree": 0}, "on_each_pair's_order": {"agree": 3, "disagree": 0}}, "r²SCAN against r²SCAN+rVV10": {"on_each_member's_sign": {"agree": 3, "disagree": 0}, "on_each_pair's_order": {"agree": 3, "disagree": 0}, "mean_difference": 12.3, "mean_absolute_difference_as_percent_of_the_mean_size": 8.6, "mean_absolute_difference_in_changes_between_members_as_percent_of_their_mean_size": 0.0}, "PBEsol against r²SCAN+rVV10": {"on_each_member's_sign": {"agree": 3, "disagree": 0}, "on_each_pair's_order": {"agree": 3, "disagree": 0}, "mean_difference": 4.2, "mean_absolute_difference_as_percent_of_the_mean_size": 3.0, "mean_absolute_difference_in_changes_between_members_as_percent_of_their_mean_size": 10.6}, "LDA against r²SCAN+rVV10": {"on_each_member's_sign": {"agree": 3, "disagree": 0}, "on_each_pair's_order": {"agree": 3, "disagree": 0}, "mean_difference": 1.77, "mean_absolute_difference_as_percent_of_the_mean_size": 1.2, "mean_absolute_difference_in_changes_between_members_as_percent_of_their_mean_size": 9.7}, "HSE06 against r²SCAN+rVV10": {"on_each_member's_sign": {"agree": 3, "disagree": 0}, "on_each_pair's_order": {"agree": 3, "disagree": 0}, "mean_difference": 31.5, "mean_absolute_difference_as_percent_of_the_mean_size": 22.1, "mean_absolute_difference_in_changes_between_members_as_percent_of_their_mean_size": 10.3}}}, {"quantity": "the barrier on the lowest free path found, in meV per formula unit", "methods_and_checks": ["DFT, from structures that the learned potential PET-MAD proposed. Each semilocal functional has its own relaxations, and any other method is a single point on those of r²SCAN+rVV10. A barrier is its top over the starting state, so it leaves out the larger climb from any lower structure on the way. On a free path the rows of atoms needn't reverse in step, so its barrier depends on the cell's size. The main method is r²SCAN+rVV10. The other methods have only the saddle that is highest in the main one. Barriers have no measured values. The nearest checks against measurements follow, for r²SCAN+rVV10. The steepest slope of a uniform reversal's energy against its polarisation, on the route where it's least, against the coercive fields along c of (111) HfO2 films with Ce, Y or Zr: 7.7 times as large on 5 values (mark 50%). This missed our marks. Films switch by nuclei and moving walls."], "members": [{"member": "Hf0.5Zr0.5O2", "r²SCAN+rVV10": 51.0, "r²SCAN": 51.9, "PBEsol": 48.0, "LDA": 50.8}, {"member": "HfO2", "r²SCAN+rVV10": 60.7, "r²SCAN": 64.3, "PBEsol": 59.5, "LDA": 60.1}, {"member": "ZrO2", "note": "Its rows are in step at its top.", "r²SCAN+rVV10": 37.4, "r²SCAN": 36.5, "PBEsol": 35.9, "LDA": 32.4, "HSE06": 36.2}]}, {"quantity": "the polarisation that reverses by the tetragonal structure, in μC/cm²", "methods_and_checks": ["DFT, from structures that the learned potential PET-MAD proposed. Each semilocal functional has its own relaxations, and any other method is a single point on those of r²SCAN+rVV10. The nearest checks against measurements follow, for r²SCAN+rVV10. The polarisation by the tetragonal route, against spontaneous ones inferred from Y-doped HfO2 films: 12% off on 3 values (mark 20%). This met our marks. That polarisation, against √3 times the remanent one of (111) HfO2 films with Ce, Y or Zr: 2.1 times as large on 5 values (mark 20%); the changes are 46% off; 2 of 2 go the right way. This missed our marks. A remanent value counts only the part of a film that is polar and switches."], "members": [{"member": "Hf0.5Zr0.5O2", "r²SCAN+rVV10": 51.4, "r²SCAN": 49.5, "PBEsol": 51.9, "LDA": 54.0}, {"member": "HfO2", "r²SCAN+rVV10": 52.3, "r²SCAN": 50.3, "PBEsol": 52.5, "LDA": 54.9}, {"member": "ZrO2", "r²SCAN+rVV10": 51.1, "r²SCAN": 49.0, "PBEsol": 51.7, "LDA": 53.6}], "agreement": {"margin": 0.3, "all methods": {"on_each_member's_sign": {"agree": 3, "disagree": 0}, "on_each_pair's_order": {"agree": 2, "disagree": 0, "too_close_to_tell": 1}}, "r²SCAN against r²SCAN+rVV10": {"on_each_member's_sign": {"agree": 3, "disagree": 0}, "on_each_pair's_order": {"agree": 2, "disagree": 0, "too_close_to_tell": 1}, "mean_difference": -2.0, "mean_absolute_difference_as_percent_of_the_mean_size": 3.9, "mean_absolute_difference_in_changes_between_members_as_percent_of_their_mean_size": 16.7}, "PBEsol against r²SCAN+rVV10": {"on_each_member's_sign": {"agree": 3, "disagree": 0}, "on_each_pair's_order": {"agree": 2, "disagree": 0, "too_close_to_tell": 1}, "mean_difference": 0.433, "mean_absolute_difference_as_percent_of_the_mean_size": 0.8, "mean_absolute_difference_in_changes_between_members_as_percent_of_their_mean_size": 33.3}, "LDA against r²SCAN+rVV10": {"on_each_member's_sign": {"agree": 3, "disagree": 0}, "on_each_pair's_order": {"agree": 2, "disagree": 0, "too_close_to_tell": 1}, "mean_difference": 2.57, "mean_absolute_difference_as_percent_of_the_mean_size": 5.0, "mean_absolute_difference_in_changes_between_members_as_percent_of_their_mean_size": 8.3}}}, {"quantity": "the polarisation that reverses across the cation planes, in μC/cm²", "methods_and_checks": ["DFT, from structures that the learned potential PET-MAD proposed. Each semilocal functional has its own relaxations, and any other method is a single point on those of r²SCAN+rVV10. The nearest checks against measurements follow, for r²SCAN+rVV10. The polarisation by the tetragonal route, against spontaneous ones inferred from Y-doped HfO2 films: 12% off on 3 values (mark 20%). This met our marks. That polarisation, against √3 times the remanent one of (111) HfO2 films with Ce, Y or Zr: 2.1 times as large on 5 values (mark 20%); the changes are 46% off; 2 of 2 go the right way. This missed our marks. A remanent value counts only the part of a film that is polar and switches."], "members": [{"member": "Hf0.5Zr0.5O2", "r²SCAN+rVV10": 66.4, "r²SCAN": 67.8, "PBEsol": 66.4, "LDA": 66.1}, {"member": "HfO2", "r²SCAN+rVV10": 66.8, "r²SCAN": 67.9, "PBEsol": 66.5, "LDA": 66.2}, {"member": "ZrO2", "r²SCAN+rVV10": 65.8, "r²SCAN": 67.2, "PBEsol": 65.8, "LDA": 65.6}], "agreement": {"margin": 0.3, "all methods": {"on_each_member's_sign": {"agree": 3, "disagree": 0}, "on_each_pair's_order": {"agree": 2, "disagree": 0, "too_close_to_tell": 1}}, "r²SCAN against r²SCAN+rVV10": {"on_each_member's_sign": {"agree": 3, "disagree": 0}, "on_each_pair's_order": {"agree": 2, "disagree": 0, "too_close_to_tell": 1}, "mean_difference": 1.3, "mean_absolute_difference_as_percent_of_the_mean_size": 2.0, "mean_absolute_difference_in_changes_between_members_as_percent_of_their_mean_size": 30.0}, "PBEsol against r²SCAN+rVV10": {"on_each_member's_sign": {"agree": 3, "disagree": 0}, "on_each_pair's_order": {"agree": 2, "disagree": 0, "too_close_to_tell": 1}, "mean_difference": -0.1, "mean_absolute_difference_as_percent_of_the_mean_size": 0.2, "mean_absolute_difference_in_changes_between_members_as_percent_of_their_mean_size": 30.0}, "LDA against r²SCAN+rVV10": {"on_each_member's_sign": {"agree": 3, "disagree": 0}, "on_each_pair's_order": {"agree": 2, "disagree": 0, "too_close_to_tell": 1}, "mean_difference": -0.367, "mean_absolute_difference_as_percent_of_the_mean_size": 0.6, "mean_absolute_difference_in_changes_between_members_as_percent_of_their_mean_size": 40.0}}}]}